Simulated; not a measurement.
{"formula": "Mo3Rh4", "space_group": "Immm", "property": "plasma frequency and Fermi velocity", "method": {"name": "r²SCAN", "program": "The DFT code and BoltzTraP2 26.3.1", "known_error": "In our tests on 28 metals, its plasma frequencies missed the measured ones by 13% in the median and were mostly too high, most of all in the magnets Fe and FeSn, at 1.7 and 2.6 times the measured."}, "notes": ["BoltzTraP2 interpolated the bands from 2500 irreducible k-points. The sums over the Fermi surface are at 300 K, without spin–orbit coupling. The plasma frequency is Drude's, unscreened. All electrons are taken to have one mean free path λ, which isn't calculated. Correlations that make electrons heavier are left out."], "structure": {"cell": {"a": 2.728, "b": 3.856, "c": 19.171}, "sites": [["Mo", "2a", 0, 0, 0], ["Mo", "4i", 0, 0, 0.1447], ["Rh", "4i", 0, 0, 0.2881], ["Rh", "4i", 0, 0, 0.43]], "relaxed_in": "r²SCAN", "starting_structure": "a calculated one from the Alexandria database"}, "values": {"plasma_frequency_eV": 6.19, "rms_fermi_velocity_1e5_m_per_s": 5.25, "resistivity_times_mean_free_path_1e-16_ohm_m2": 7.39, "lowest_plasma_frequency_eV": 4.12, "highest_plasma_frequency_eV": 7.42, "resistivity_times_mean_free_path_along_best_axis_1e-16_ohm_m2": 5.22, "resistivity_times_mean_free_path_along_worst_axis_1e-16_ohm_m2": 15.9}, "ground_state": {"method": "r²SCAN", "program": "dft", "energy_above_hull_meV_per_atom": 44, "magnetic_order": "none"}, "notes_on_the_results": {"notes": ["The plasma frequency is 7.42 eV along a, 6.57 along b and 4.12 along c, with a root mean square of 6.19. On their own k-mesh, these sums have 0.77 states per eV and atom at the Fermi level.", "The resistivity times λ is 5.22 × 10⁻¹⁶ Ω m² along a, 6.60 along b and 15.9 along c, with a harmonic mean of 7.39."]}, "run_times": {"this_property": ["r²SCAN single point with band energies (7 atoms, 392 k-points, bands at 141 k-points): 23 s on 4 vCPUs (AMD EPYC).", "r²SCAN single point with band energies, 7 runs (7 atoms, 392 k-points): from 6 s (bands at 320 k-points) to 20 s (bands at 1,250 k-points) on 16 vCPUs (AMD EPYC), summing to 83 s.", "BoltzTraP2, band interpolation and Boltzmann transport, 4 runs (7 atoms, 10 bands): from 8 s (141 irreducible k-points) to 44 s (2,500 irreducible k-points) on 4 vCPUs (AMD EPYC), summing to 79 s.", "Together these used 29 vCPU-minutes."]}}